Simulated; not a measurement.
{"material": "AlN with Sc on 16.7% of the cation sites, with the dopants in quasi-random arrangement 4, stress-free", "wanted": "its permittivity, stiffness and piezoelectric constants", "series": ["AlN with 8 Sc on cation sites, in a cell of 48 formula units, stress-free: the dopants' arrangement changes", "AlN with 8 X on cation sites, in a cell of 48 formula units, with the dopants in quasi-random arrangement 4, stress-free: the element X changes", "AlN with n Sc on cation sites, in a cell of 48 formula units, with the dopants in quasi-random arrangement 4, stress-free: the number n changes"], "method": "Plane-wave PAW DFT in our DFT code, at 0 K, in a neutral periodic cell of 48 formula units, Al40Sc8N48, with a smooth cutoff centred at 570 eV (510 in HSE06). Structures were searched with the learned potential PET-MAD, and relaxed on the forces of r²SCAN+rVV10. The cations are in one fixed quasi-random arrangement. The cell's a and c are relaxed, and it keeps its hexagonal shape. Values in r²SCAN, PBEsol, LDA and HSE06 are each relaxed again in that functional, on its own lattice. Gaps are between the last filled and the first empty level on four k-points that include Γ, after a search for lower electronic states. Optical permittivities and Born charges are by perturbation theory, on k-points that our DFT code refines. The ions' harmonic response, the stiffness and the Berry phases are by finite differences on the k-point (¼, ¼, ¼), and in HSE06 on those four points.", "definitions": "Permittivities are relative and at fixed strain, stiffnesses are at fixed field, and piezoelectric constants are the proper ones. All are those of one domain, with no part from moving walls, hopping defects or a change of phase. Axis 3 is c, from a cation to the anion that it bonds along c, and the tensors are averaged about it. d33f = e33/C33 and e31f = e31 − e33·C13/C33 are a clamped film's, kt² = e33²/(e33² + ε₀·ε33·C33), and the sound speed is the longitudinal one at open circuit. The effective polar frequency is that at which one vibration with all the Born charges' strength would give the ions' part of the permittivity. The shifts are means along axis 3, for a field or a strain along it, and linearity is tested only there. Coordinations are Hoppe's effective ones.", "known_errors": ["Mean errors of r²SCAN+rVV10 against measurements at room temperature, with marks that were set beforehand: undoped wurtzites' stiffness, 5% on 15 values (mark 10%); undoped wurtzites' piezoelectric constants, 17% on 6 values (mark 20%); undoped wurtzites' static permittivity, 8% on 5 values (mark 15%); AlScN's stiffness, 5% on 14 values (mark 10%) and 8% on 6 changes with doping (mark 50%); AlScN's piezoelectric constants e, 10% on 11 values (mark 20%) and 22% on 2 changes with doping (mark 50%); AlScN's piezoelectric constants d, 13% on 7 values (mark 30%); d33 in wurtzite alloys other than AlScN, 57% on 4 values (mark 30%), which misses; their gain in d33, 37% on 6 changes with doping (mark 50%); AlN alloys' coupling, 36% on 7 values (mark 30%) and 65% on 2 changes with doping (mark 50%), which misses; AlN alloys' sound speed, 6% on 5 values (mark 7%) and 20% on 3 changes with doping (mark 50%); AlN alloys' static permittivity, 19% on 8 values (mark 20%); wurtzites' optical permittivity, 12% on 11 values (mark 10%) and 37% on 5 changes with doping (mark 50%), which misses.", "For AlN and its alloys alone, the sizes were off by these amounts: static permittivity −35 to +15% (9 values); constants e −13 to +24% (14 values); constants d −22 to +28% (9 values); coupling −4 to +94% (7 values); stiffness −16 to +14% (19 values); optical permittivity −6 to −3% (3 values).", "Most alloys' measured values are films' or resonators', and laboratories differ by up to about half, so that error may not all be the method's. Strained films, GaN's piezoelectric constants and hosts other than AlN, GaN and ZnO weren't checked against measurements.", "Against denser k-meshes, in three alloys, the semilocal permittivities, stiffnesses and e33 moved by 0.2% at most, and the shears' e by under 2%.", "In 8 polar cells VASP, along our DFT code's patterns of shifts, differed on average by 12.6% in the ions' part of ε33, 1.2% in e33 and 0.3% in C33.", "In 12 nitride alloys, the standard deviation between two or three quasi-random arrangements was 0 to 8% in e33, 1 to 12% in d33f and 0 to 5% in ε33."], "phases": {"wurtzite": {"static_permittivity_33": {"r²SCAN+rVV10": 10.88, "r²SCAN": 10.89, "PBEsol": 11.62, "LDA": 11.37, "HSE06": 10.81}, "static_permittivity_11": {"r²SCAN+rVV10": 8.59, "r²SCAN": 8.62, "PBEsol": 9.12, "LDA": 8.93, "HSE06": 8.48}, "optical_permittivity_33": {"r²SCAN+rVV10": 4.81, "r²SCAN": 4.79, "PBEsol": 5.26, "LDA": 5.17, "HSE06": 4.65}, "optical_permittivity_11": {"r²SCAN+rVV10": 4.59, "r²SCAN": 4.57, "PBEsol": 4.98, "LDA": 4.91, "HSE06": 4.44}, "e33_C_per_m2": {"r²SCAN+rVV10": 2.01, "r²SCAN": 1.94, "PBEsol": 2.09, "LDA": 2.19, "HSE06": 2.03}, "e31_C_per_m2": {"r²SCAN+rVV10": -0.68, "r²SCAN": -0.66, "PBEsol": -0.71, "LDA": -0.75, "HSE06": -0.68}, "e15_C_per_m2": {"r²SCAN+rVV10": -0.27, "r²SCAN": -0.26, "PBEsol": -0.29, "LDA": -0.31, "HSE06": -0.27}, "d33_pm_per_V": {"r²SCAN+rVV10": 10.9, "r²SCAN": 10.3, "PBEsol": 12.9, "LDA": 13.4, "HSE06": 11.1}, "d31_pm_per_V": {"r²SCAN+rVV10": -4.1, "r²SCAN": -3.9, "PBEsol": -4.9, "LDA": -5.0, "HSE06": -4.1}, "d15_pm_per_V": {"r²SCAN+rVV10": -2.4, "r²SCAN": -2.3, "PBEsol": -2.8, "LDA": -2.9, "HSE06": -2.4}, "d33f_pm_per_V": {"r²SCAN+rVV10": 7.24, "r²SCAN": 6.94, "PBEsol": 8.23, "LDA": 8.36, "HSE06": 7.36}, "e31f_C_per_m2": {"r²SCAN+rVV10": -1.59, "r²SCAN": -1.51, "PBEsol": -1.73, "LDA": -1.84, "HSE06": -1.61}, "thickness_coupling_kt2_percent": {"r²SCAN+rVV10": 13.1, "r²SCAN": 12.3, "PBEsol": 14.3, "LDA": 15.4, "HSE06": 13.5}, "C33_GPa": {"r²SCAN+rVV10": 278, "r²SCAN": 280, "PBEsol": 254, "LDA": 262, "HSE06": 276}, "C11_GPa": {"r²SCAN+rVV10": 354, "r²SCAN": 353, "PBEsol": 331, "LDA": 347, "HSE06": 355}, "C12_GPa": {"r²SCAN+rVV10": 148, "r²SCAN": 144, "PBEsol": 144, "LDA": 153, "HSE06": 147}, "C13_GPa": {"r²SCAN+rVV10": 125, "r²SCAN": 123, "PBEsol": 123, "LDA": 131, "HSE06": 126}, "C44_GPa": {"r²SCAN+rVV10": 111, "r²SCAN": 111, "PBEsol": 102, "LDA": 106, "HSE06": 112}, "sound_speed_along_c_km_per_s": {"r²SCAN+rVV10": 9.79, "r²SCAN": 9.8, "PBEsol": 9.45, "LDA": 9.55, "HSE06": 9.78}, "gap_eV": {"r²SCAN+rVV10": 4.34, "r²SCAN": 4.36, "PBEsol": 3.84, "LDA": 3.84, "HSE06": 5.26}, "lattice_constants_A": {"r²SCAN+rVV10": [3.181, 4.994], "r²SCAN": [3.185, 5.005], "PBEsol": [3.188, 4.994], "LDA": [3.164, 4.95], "HSE06": [3.183, 4.991]}, "what_explains_them_in_r²SCAN+rVV10": {"c_over_a": 1.57, "mean_u": 0.3873, "least_and_most_buckling_of_a_column_A": [0.48, 0.61], "volume_per_cation_site_A3": 21.89, "density_g_per_cm3": 3.337, "by_element": {"Al": {"coordination": 4.0, "bond_A": 1.899, "bader_charge_e": 2.5, "born_charge_11_33_e": [2.58, 2.74], "shift_against_N_pm_per_MV_per_cm": 0.23, "shift_against_N_pm_per_percent_of_strain": 0.92}, "Sc": {"coordination": 4.0, "bond_A": 2.058, "bader_charge_e": 1.88, "born_charge_11_33_e": [2.96, 3.16], "shift_against_N_pm_per_MV_per_cm": 0.37, "shift_against_N_pm_per_percent_of_strain": 2.59}, "N": {"coordination": 3.9, "bond_A": 1.916, "bader_charge_e": -2.39, "born_charge_11_33_e": [-2.64, -2.81]}}, "largest_shear_stress_that_the_held_shape_leaves_GPa": 0.6, "effective_polar_frequency_11_33_per_cm": [644, 557], "ions'_part_of_the_permittivity_33": {"linear": 6.07, "between fields of ±1 MV/cm": 6.06}, "with_the_ions_clamped": {"e33_C_per_m2": -0.49, "C33_GPa": 412}, "ions'_part_of_e33_C_per_m2": {"linear": 2.5, "between strains of ±0.5%": 2.5}}}}, "changes": {"from": "AlN with Sc on 16.7% of the cation sites, stress-free", "the wurtzite phase's static permittivity along c": {"r²SCAN+rVV10": -0.04, "r²SCAN": -0.05, "PBEsol": -0.04, "LDA": -0.04, "HSE06": -0.05, "methods_agree_on_the_sign": "too close to tell"}, "the wurtzite phase's e33, in C/m²": {"r²SCAN+rVV10": 0.02, "r²SCAN": 0.02, "PBEsol": 0.01, "LDA": 0.01, "HSE06": 0.02, "methods_agree_on_the_sign": "too close to tell"}, "the wurtzite phase's d33 with its plane clamped, in pm/V": {"r²SCAN+rVV10": 0.26, "r²SCAN": 0.23, "PBEsol": 0.24, "LDA": 0.26, "HSE06": 0.25, "methods_agree_on_the_sign": "yes"}, "the wurtzite phase's thickness coupling kt², in %": {"r²SCAN+rVV10": 0.5, "r²SCAN": 0.5, "PBEsol": 0.5, "LDA": 0.5, "HSE06": 0.6, "methods_agree_on_the_sign": "yes"}, "the wurtzite phase's C33, in GPa": {"r²SCAN+rVV10": -7, "r²SCAN": -7, "PBEsol": -6, "LDA": -7, "HSE06": -7, "methods_agree_on_the_sign": "yes"}}, "r²SCAN+rVV10_structure_of_the_wurtzite_phase": {"cell_A": [[9.544, 0.0, 0.0], [0.0, 11.021, 0.0], [0.0, 0.0, 9.989]], "fractional_positions": {"Al": "0.9962 0.9989 0.0009; 0.1578 0.2511 0.0046; 0.9995 0.1644 0.2493; 0.1638 0.4213 0.2523; 0.9993 0.9962 0.5007; 0.9998 0.1654 0.7525; 0.1610 0.4157 0.7510; 0.9953 0.4999 0.0009; 0.1612 0.7512 0.0014; 0.0046 0.6678 0.2517; 0.1630 0.9179 0.2532; 0.9993 0.5044 0.5016; 0.1656 0.7506 0.5000; 0.0012 0.6656 0.7507; 0.1598 0.9136 0.7484; 0.3292 0.1679 0.2535; 0.4944 0.4166 0.2565; 0.3328 0.9957 0.5071; 0.5007 0.2530 0.5064; 0.3281 0.1691 0.7481; 0.5021 0.4213 0.7455; 0.5018 0.7480 0.9949; 0.3284 0.6652 0.2550; 0.3309 0.5043 0.5034; 0.4996 0.7455 0.5070; 0.3307 0.6710 0.7482; 0.5046 0.9142 0.7535; 0.6779 0.9949 0.9999; 0.8415 0.2518 0.9975; 0.8395 0.4161 0.2513; 0.8329 0.2539 0.5042; 0.6717 0.1659 0.7538; 0.8344 0.4175 0.7506; 0.6725 0.4984 0.9996; 0.8403 0.7497 0.9978; 0.8449 0.9126 0.2497; 0.6684 0.4995 0.5025; 0.8365 0.7463 0.5040; 0.6696 0.6651 0.7527; 0.8360 0.9151 0.7533", "Sc": "0.1633 0.2498 0.4900; 0.3260 0.9981 0.9865; 0.4994 0.2541 0.9887; 0.3294 0.5057 0.9940; 0.4939 0.9134 0.2437; 0.6704 0.1740 0.2423; 0.6702 0.0000 0.4968; 0.6705 0.6624 0.2430", "N": "0.0023 0.0008 0.1914; 0.1638 0.2530 0.2027; 0.9823 0.1577 0.4385; 0.1650 0.4311 0.4415; 0.9981 0.0005 0.6910; 0.1626 0.2506 0.6958; 0.0000 0.1632 0.9431; 0.1500 0.4114 0.9409; 0.9999 0.5039 0.1923; 0.1676 0.7515 0.1946; 0.0007 0.6671 0.4428; 0.1666 0.9173 0.4456; 0.9986 0.5010 0.6917; 0.1642 0.7497 0.6891; 0.0017 0.6629 0.9409; 0.1464 0.9088 0.9360; 0.3169 0.0079 0.1933; 0.4829 0.2566 0.1953; 0.3471 0.1584 0.4458; 0.4974 0.4196 0.4499; 0.3324 0.9979 0.7031; 0.5006 0.2503 0.7013; 0.3160 0.1759 0.9347; 0.5115 0.4299 0.9313; 0.3304 0.5010 0.2030; 0.4868 0.7380 0.1823; 0.3330 0.6682 0.4467; 0.4896 0.9071 0.4520; 0.3298 0.5014 0.6976; 0.5022 0.7478 0.6977; 0.3294 0.6846 0.9354; 0.5158 0.9121 0.9451; 0.6820 0.9924 0.1929; 0.8522 0.2582 0.1853; 0.6665 0.1824 0.4495; 0.8362 0.4188 0.4433; 0.6694 0.9995 0.7040; 0.8353 0.2512 0.6955; 0.6826 0.1600 0.9466; 0.8341 0.4166 0.9402; 0.6670 0.4812 0.1904; 0.8505 0.7531 0.1861; 0.6676 0.6657 0.4524; 0.8468 0.9052 0.4390; 0.6699 0.5004 0.6918; 0.8350 0.7493 0.6956; 0.6725 0.6655 0.9475; 0.8377 0.9130 0.9418"}}, "run_times": ["one phase's search with PET-MAD, and its r²SCAN+rVV10 relaxations in our DFT code, 2 runs (96 atoms): 118 to 186 s each on 8 vCPUs (AMD EPYC).", "r²SCAN+rVV10 relaxations and responses to fields and strains, for 1 phase, in our DFT code (96 atoms): 686 s on 16 vCPUs (AMD EPYC).", "the phases relaxed again in r²SCAN, in our DFT code, with steps from PET-MAD (96 atoms): 44 s on 8 vCPUs (AMD EPYC).", "r²SCAN relaxations and responses to fields and strains, for 1 phase, in our DFT code (96 atoms): 488 s on 16 vCPUs (AMD EPYC).", "the phases relaxed again in PBEsol, in our DFT code, with steps from PET-MAD (96 atoms): 44 s on 8 vCPUs (AMD EPYC).", "PBEsol relaxations and responses to fields and strains, for 1 phase, in our DFT code (96 atoms): 299 s on 16 vCPUs (AMD EPYC).", "the phases relaxed again in LDA, in our DFT code, with steps from PET-MAD (96 atoms): 36 s on 8 vCPUs (AMD EPYC).", "LDA relaxations and responses to fields and strains, for 1 phase, in our DFT code (96 atoms): 285 s on 16 vCPUs (AMD EPYC).", "HSE06 relaxations and responses to fields and strains, for 1 phase, in our DFT code (96 atoms): 110 s on one H200."]}